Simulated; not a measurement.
{"formula": "RbFeCl3·2H2O", "space_group": "Pcca", "property": "infrared spectrum", "method": {"name": "r²SCAN+U (U = 2.5 eV on Fe), from the harmonic vibrations at Γ and the Born charges, with those charges from Berry phases, and with the electronic permittivity in HSE06", "program": "dft", "known_error": "In our tests of r²SCAN on 200 measured infrared and Raman lines of 41 crystals, half of the frequencies were within 1.6% and nine in ten within 7%, soft ones worst, but no intensity was compared with a measurement; none of those tests was on a magnet."}, "notes": ["By symmetry, the optical modes are 15Ag + 16B1g + 17B2g + 18B3g, seen in Raman spectra alone; 15B1u + 16B2u + 17B3u, seen in infrared spectra alone; and 15Au, seen in neither.", "Only a few kinds of bond are examined in naming a mode's motion, so it may also stretch others.", "The lines are at their harmonic, transverse frequencies. Stability away from Γ wasn't calculated. Intensities are areas, averaged over directions and for a mole of the formula as it's written. A relative one has the largest as 100, and is null where symmetry forbids the line. Brackets give the direction of the field that is absorbed. Only the main shares of the kinetic energy are given.", "Harmonic stretches of bonds to H lie several per cent above the real ones.", "The remaining notes are on the crystal's structure and ground state.", "In our tests on five chlorides and bromides, the gap in r²SCAN with a U was up to 1.5 eV too narrow.", "r²SCAN+U can choose the wrong magnetic order, or give one to a crystal that really has none."], "caution": "Some of these results are doubtful; see the notes after them.", "values": {"infrared_active_lines": 48, "strongest_line_cm-1": 3487, "its_intensity_km_per_mol": 2093, "total_intensity_km_per_mol": 7218, "highest_polar_longitudinal_frequency_cm-1": 3545, "lines": [{"frequency_cm-1": 21, "symmetry": "B1g", "relative_intensity": null, "raman_active": true, "kinetic_energy": "Rb 69%, Cl 28%"}, {"frequency_cm-1": 23, "symmetry": "B3g", "relative_intensity": null, "raman_active": true, "kinetic_energy": "Rb 89%"}, {"frequency_cm-1": 26, "symmetry": "B3u (∥ a)", "relative_intensity": 0, "raman_active": false, "kinetic_energy": "Rb 79%"}, {"frequency_cm-1": 38, "symmetry": "B2g", "relative_intensity": null, "raman_active": true, "kinetic_energy": "Rb 49%, Cl 27%, Fe 15%"}, {"frequency_cm-1": 43, "symmetry": "B3g", "relative_intensity": null, "raman_active": true, "kinetic_energy": "Cl 36%, Fe 30%, Rb 18%"}, {"frequency_cm-1": 47, "symmetry": "B2u (∥ b)", "relative_intensity": 0, "raman_active": false, "kinetic_energy": "Rb 90%"}, {"frequency_cm-1": 48, "symmetry": "Ag", "relative_intensity": null, "raman_active": true, "kinetic_energy": "Rb 94%"}, {"frequency_cm-1": 51, "symmetry": "B2g", "relative_intensity": null, "raman_active": true, "kinetic_energy": "Rb 71%"}, {"frequency_cm-1": 55, "symmetry": "Au", "relative_intensity": null, "raman_active": false, "kinetic_energy": "Rb 88%"}, {"frequency_cm-1": 56, "symmetry": "B1u (∥ c)", "relative_intensity": 2, "raman_active": false, "kinetic_energy": "Rb 58%, Cl 29%"}, {"frequency_cm-1": 57, "symmetry": "B3u (∥ a)", "relative_intensity": 0, "raman_active": false, "kinetic_energy": "Cl 58%, O 18%, Fe 17%"}, {"frequency_cm-1": 63, "symmetry": "B1g", "relative_intensity": null, "raman_active": true, "kinetic_energy": "Cl 55%, O 24%, Fe 20%"}, {"frequency_cm-1": 68, "symmetry": "B3g", "relative_intensity": null, "raman_active": true, "kinetic_energy": "Cl 58%, O 27%"}, {"frequency_cm-1": 71, "symmetry": "B3u (∥ a)", "relative_intensity": 0, "raman_active": false, "kinetic_energy": "Cl 38%, O 33%, Fe 25%"}, {"frequency_cm-1": 74, "symmetry": "Au", "relative_intensity": null, "raman_active": false, "kinetic_energy": "Cl 42%, Fe 25%, O 22%"}, {"frequency_cm-1": 75, "symmetry": "B3g", "relative_intensity": null, "raman_active": true, "kinetic_energy": "Rb 69%, Cl 19%"}, {"frequency_cm-1": 76, "symmetry": "B1u (∥ c)", "relative_intensity": 0, "raman_active": false, "kinetic_energy": "Cl 53%, O 26%"}, {"frequency_cm-1": 77, "symmetry": "B3u (∥ a)", "relative_intensity": 0, "raman_active": false, "kinetic_energy": "Rb 78%"}, {"frequency_cm-1": 77, "symmetry": "B3g", "relative_intensity": null, "raman_active": true, "kinetic_energy": "Cl 74%"}, {"frequency_cm-1": 80, "symmetry": "Ag", "relative_intensity": null, "raman_active": true, "kinetic_energy": "Cl 38%, Fe 35%, O 24%"}, {"frequency_cm-1": 84, "symmetry": "B1g", "relative_intensity": null, "raman_active": true, "kinetic_energy": "Cl 61%, Rb 21%"}, {"frequency_cm-1": 85, "symmetry": "B2g", "relative_intensity": null, "raman_active": true, "kinetic_energy": "Rb 74%"}, {"frequency_cm-1": 86, "symmetry": "B2u (∥ b)", "relative_intensity": 2, "raman_active": false, "kinetic_energy": "Rb 68%, Cl 19%"}, {"frequency_cm-1": 88, "symmetry": "B1u (∥ c)", "relative_intensity": 3, "raman_active": false, "kinetic_energy": "Cl 64%, O 26%"}, {"frequency_cm-1": 103, "symmetry": "B2u (∥ b)", "relative_intensity": 0, "raman_active": false, "kinetic_energy": "Cl 69%, O 19%"}, {"frequency_cm-1": 104, "symmetry": "B3g", "relative_intensity": null, "raman_active": true, "kinetic_energy": "Cl 75%"}, {"frequency_cm-1": 107, "symmetry": "B1g", "relative_intensity": null, "raman_active": true, "kinetic_energy": "Cl 55%, Fe 25%, O 19%"}, {"frequency_cm-1": 109, "symmetry": "Ag", "relative_intensity": null, "raman_active": true, "kinetic_energy": "Cl 71%, O 22%"}, {"frequency_cm-1": 111, "symmetry": "B3u (∥ a)", "relative_intensity": 0, "raman_active": false, "kinetic_energy": "Cl 87%"}, {"frequency_cm-1": 112, "symmetry": "B1g", "relative_intensity": null, "raman_active": true, "kinetic_energy": "Cl 69%, O 23%"}, {"frequency_cm-1": 112, "symmetry": "B2g", "relative_intensity": null, "raman_active": true, "kinetic_energy": "Cl 80%"}, {"frequency_cm-1": 114, "symmetry": "B3g", "relative_intensity": null, "raman_active": true, "kinetic_energy": "Fe 56%, Cl 29%"}, {"frequency_cm-1": 121, "symmetry": "Au", "relative_intensity": null, "raman_active": false, "kinetic_energy": "Cl 92%"}, {"frequency_cm-1": 121, "symmetry": "B1u (∥ c)", "relative_intensity": 0, "raman_active": false, "kinetic_energy": "Cl 54%, Fe 41%"}, {"frequency_cm-1": 127, "symmetry": "B2u (∥ b)", "relative_intensity": 0, "raman_active": false, "kinetic_energy": "Cl 87%"}, {"frequency_cm-1": 130, "symmetry": "B2g", "relative_intensity": null, "raman_active": true, "kinetic_energy": "Cl 90%"}, {"frequency_cm-1": 136, "symmetry": "Ag", "relative_intensity": null, "raman_active": true, "kinetic_energy": "Cl 92%"}, {"frequency_cm-1": 137, "symmetry": "B3u (∥ a)", "relative_intensity": 0, "raman_active": false, "kinetic_energy": "Cl 68%, Fe 24%"}, {"frequency_cm-1": 137, "symmetry": "Au", "relative_intensity": null, "raman_active": false, "kinetic_energy": "Cl 55%, O 21%, Fe 20%"}, {"frequency_cm-1": 141, "symmetry": "Ag", "relative_intensity": null, "raman_active": true, "kinetic_energy": "Cl 58%, Fe 25%, O 15%"}, {"frequency_cm-1": 145, "symmetry": "B1g", "relative_intensity": null, "raman_active": true, "kinetic_energy": "Fe 50%, O 25%, Cl 18%"}, {"frequency_cm-1": 146, "symmetry": "B3u (∥ a)", "relative_intensity": 5, "raman_active": false, "kinetic_energy": "Cl 49%, Fe 43%"}, {"frequency_cm-1": 148, "symmetry": "B2g", "relative_intensity": null, "raman_active": true, "kinetic_energy": "Cl 64%, Fe 19%"}, {"frequency_cm-1": 148, "symmetry": "B1u (∥ c)", "relative_intensity": 3, "raman_active": false, "kinetic_energy": "Cl 47%, Fe 26%, O 22%"}, {"frequency_cm-1": 154, "symmetry": "B3g", "relative_intensity": null, "raman_active": true, "kinetic_energy": "Cl 48%, Fe 24%, O 23%"}, {"frequency_cm-1": 158, "symmetry": "B2u (∥ b)", "relative_intensity": 0, "raman_active": false, "kinetic_energy": "Cl 83%"}, {"frequency_cm-1": 164, "symmetry": "Au", "relative_intensity": null, "raman_active": false, "kinetic_energy": "Cl 81%, O 15%"}, {"frequency_cm-1": 165, "symmetry": "B1g", "relative_intensity": null, "raman_active": true, "kinetic_energy": "O 45%, Cl 37%"}, {"frequency_cm-1": 165, "symmetry": "B3u (∥ a)", "relative_intensity": 0, "raman_active": false, "kinetic_energy": "O 52%, Cl 38%", "motion": "shifts H₂O groups"}, {"frequency_cm-1": 172, "symmetry": "B3g", "relative_intensity": null, "raman_active": true, "kinetic_energy": "Cl 60%, O 28%"}, {"frequency_cm-1": 175, "symmetry": "B1u (∥ c)", "relative_intensity": 3, "raman_active": false, "kinetic_energy": "Cl 58%, O 33%"}, {"frequency_cm-1": 177, "symmetry": "B2u (∥ b)", "relative_intensity": 3, "raman_active": false, "kinetic_energy": "Fe 42%, Cl 33%, O 21%"}, {"frequency_cm-1": 180, "symmetry": "Au", "relative_intensity": null, "raman_active": false, "kinetic_energy": "O 47%, Fe 24%, Cl 24%"}, {"frequency_cm-1": 180, "symmetry": "Ag", "relative_intensity": null, "raman_active": true, "kinetic_energy": "O 61%, Cl 27%", "motion": "shifts H₂O groups"}, {"frequency_cm-1": 182, "symmetry": "B2g", "relative_intensity": null, "raman_active": true, "kinetic_energy": "O 65%, Cl 21%", "motion": "shifts H₂O groups"}, {"frequency_cm-1": 185, "symmetry": "B2u (∥ b)", "relative_intensity": 0, "raman_active": false, "kinetic_energy": "Cl 49%, O 46%"}, {"frequency_cm-1": 189, "symmetry": "B2g", "relative_intensity": null, "raman_active": true, "kinetic_energy": "Cl 74%, Fe 20%"}, {"frequency_cm-1": 202, "symmetry": "B1u (∥ c)", "relative_intensity": 0, "raman_active": false, "kinetic_energy": "Cl 43%, Fe 41%, O 15%"}, {"frequency_cm-1": 206, "symmetry": "B3g", "relative_intensity": null, "raman_active": true, "kinetic_energy": "O 39%, Cl 29%, Fe 25%"}, {"frequency_cm-1": 207, "symmetry": "Ag", "relative_intensity": null, "raman_active": true, "kinetic_energy": "Cl 71%, Fe 17%"}, {"frequency_cm-1": 207, "symmetry": "B1g", "relative_intensity": null, "raman_active": true, "kinetic_energy": "Cl 45%, Fe 43%"}, {"frequency_cm-1": 210, "symmetry": "Au", "relative_intensity": null, "raman_active": false, "kinetic_energy": "Cl 51%, O 33%"}, {"frequency_cm-1": 212, "symmetry": "B3u (∥ a)", "relative_intensity": 0, "raman_active": false, "kinetic_energy": "Cl 50%, O 26%, Fe 19%"}, {"frequency_cm-1": 216, "symmetry": "B2u (∥ b)", "relative_intensity": 0, "raman_active": false, "kinetic_energy": "O 62%, Cl 27%", "motion": "shifts H₂O groups"}, {"frequency_cm-1": 218, "symmetry": "B2g", "relative_intensity": null, "raman_active": true, "kinetic_energy": "O 67%, Cl 21%", "motion": "shifts H₂O groups"}, {"frequency_cm-1": 219, "symmetry": "B1u (∥ c)", "relative_intensity": 0, "raman_active": false, "kinetic_energy": "O 61%, Fe 19%", "motion": "shifts H₂O groups"}, {"frequency_cm-1": 224, "symmetry": "Ag", "relative_intensity": null, "raman_active": true, "kinetic_energy": "O 53%, Cl 36%", "motion": "shifts H₂O groups"}, {"frequency_cm-1": 228, "symmetry": "Au", "relative_intensity": null, "raman_active": false, "kinetic_energy": "O 46%, Cl 46%"}, {"frequency_cm-1": 234, "symmetry": "B1g", "relative_intensity": null, "raman_active": true, "kinetic_energy": "O 50%, Cl 25%", "motion": "shifts H₂O groups"}, {"frequency_cm-1": 237, "symmetry": "B2g", "relative_intensity": null, "raman_active": true, "kinetic_energy": "Cl 90%"}, {"frequency_cm-1": 239, "symmetry": "B2u (∥ b)", "relative_intensity": 0, "raman_active": false, "kinetic_energy": "Cl 85%"}, {"frequency_cm-1": 241, "symmetry": "B3u (∥ a)", "relative_intensity": 7, "raman_active": false, "kinetic_energy": "Cl 52%, O 37%"}, {"frequency_cm-1": 243, "symmetry": "B3g", "relative_intensity": null, "raman_active": true, "kinetic_energy": "Cl 55%, O 34%"}, {"frequency_cm-1": 347, "symmetry": "B3u (∥ a)", "relative_intensity": 0, "raman_active": false, "kinetic_energy": "O 66%, Fe 24%", "motion": "shifts H₂O groups"}, {"frequency_cm-1": 354, "symmetry": "B1u (∥ c)", "relative_intensity": 0, "raman_active": false, "kinetic_energy": "O 63%, Fe 24%", "motion": "shifts H₂O groups"}, {"frequency_cm-1": 356, "symmetry": "B3g", "relative_intensity": null, "raman_active": true, "kinetic_energy": "O 64%, Fe 23%", "motion": "shifts H₂O groups"}, {"frequency_cm-1": 358, "symmetry": "B1g", "relative_intensity": null, "raman_active": true, "kinetic_energy": "O 60%, Fe 28%", "motion": "shifts H₂O groups"}, {"frequency_cm-1": 369, "symmetry": "B2u (∥ b)", "relative_intensity": 2, "raman_active": false, "kinetic_energy": "O 75%", "motion": "shifts H₂O groups"}, {"frequency_cm-1": 369, "symmetry": "Ag", "relative_intensity": null, "raman_active": true, "kinetic_energy": "O 78%", "motion": "shifts H₂O groups"}, {"frequency_cm-1": 371, "symmetry": "Au", "relative_intensity": null, "raman_active": false, "kinetic_energy": "O 76%", "motion": "shifts H₂O groups"}, {"frequency_cm-1": 372, "symmetry": "B2g", "relative_intensity": null, "raman_active": true, "kinetic_energy": "O 75%", "motion": "shifts H₂O groups"}, {"frequency_cm-1": 510, "symmetry": "B2u (∥ b)", "relative_intensity": 0, "raman_active": false, "kinetic_energy": "H 98%", "motion": "turns H₂O groups"}, {"frequency_cm-1": 511, "symmetry": "B3g", "relative_intensity": null, "raman_active": true, "kinetic_energy": "H 95%", "motion": "turns H₂O groups"}, {"frequency_cm-1": 511, "symmetry": "B2g", "relative_intensity": null, "raman_active": true, "kinetic_energy": "H 96%", "motion": "turns H₂O groups"}, {"frequency_cm-1": 516, "symmetry": "B3u (∥ a)", "relative_intensity": 9, "raman_active": false, "kinetic_energy": "H 97%", "motion": "turns H₂O groups"}, {"frequency_cm-1": 520, "symmetry": "Au", "relative_intensity": null, "raman_active": false, "kinetic_energy": "H 97%", "motion": "turns H₂O groups"}, {"frequency_cm-1": 531, "symmetry": "Ag", "relative_intensity": null, "raman_active": true, "kinetic_energy": "H 97%", "motion": "turns H₂O groups"}, {"frequency_cm-1": 533, "symmetry": "B1u (∥ c)", "relative_intensity": 3, "raman_active": false, "kinetic_energy": "H 96%", "motion": "turns H₂O groups"}, {"frequency_cm-1": 549, "symmetry": "B1g", "relative_intensity": null, "raman_active": true, "kinetic_energy": "H 96%", "motion": "turns H₂O groups"}, {"frequency_cm-1": 574, "symmetry": "B3u (∥ a)", "relative_intensity": 0, "raman_active": false, "kinetic_energy": "H 89%", "motion": "turns H₂O groups"}, {"frequency_cm-1": 597, "symmetry": "B2u (∥ b)", "relative_intensity": 28, "raman_active": false, "kinetic_energy": "H 91%", "motion": "turns H₂O groups"}, {"frequency_cm-1": 604, "symmetry": "B1u (∥ c)", "relative_intensity": 0, "raman_active": false, "kinetic_energy": "H 91%", "motion": "turns H₂O groups"}, {"frequency_cm-1": 610, "symmetry": "Au", "relative_intensity": null, "raman_active": false, "kinetic_energy": "H 92%", "motion": "turns H₂O groups"}, {"frequency_cm-1": 622, "symmetry": "B3g", "relative_intensity": null, "raman_active": true, "kinetic_energy": "H 92%", "motion": "turns H₂O groups"}, {"frequency_cm-1": 627, "symmetry": "B2g", "relative_intensity": null, "raman_active": true, "kinetic_energy": "H 93%", "motion": "turns H₂O groups"}, {"frequency_cm-1": 663, "symmetry": "B1g", "relative_intensity": null, "raman_active": true, "kinetic_energy": "H 92%", "motion": "turns H₂O groups"}, {"frequency_cm-1": 672, "symmetry": "Ag", "relative_intensity": null, "raman_active": true, "kinetic_energy": "H 93%", "motion": "turns H₂O groups"}, {"frequency_cm-1": 681, "symmetry": "B2u (∥ b)", "relative_intensity": 0, "raman_active": false, "kinetic_energy": "H 96%", "motion": "turns H₂O groups"}, {"frequency_cm-1": 686, "symmetry": "B3u (∥ a)", "relative_intensity": 2, "raman_active": false, "kinetic_energy": "H 95%", "motion": "turns H₂O groups"}, {"frequency_cm-1": 703, "symmetry": "B2g", "relative_intensity": null, "raman_active": true, "kinetic_energy": "H 96%", "motion": "turns H₂O groups"}, {"frequency_cm-1": 705, "symmetry": "B3g", "relative_intensity": null, "raman_active": true, "kinetic_energy": "H 95%", "motion": "turns H₂O groups"}, {"frequency_cm-1": 713, "symmetry": "Ag", "relative_intensity": null, "raman_active": true, "kinetic_energy": "H 97%", "motion": "turns H₂O groups"}, {"frequency_cm-1": 713, "symmetry": "Au", "relative_intensity": null, "raman_active": false, "kinetic_energy": "H 96%", "motion": "turns H₂O groups"}, {"frequency_cm-1": 737, "symmetry": "B1u (∥ c)", "relative_intensity": 0, "raman_active": false, "kinetic_energy": "H 94%", "motion": "turns H₂O groups"}, {"frequency_cm-1": 739, "symmetry": "B1g", "relative_intensity": null, "raman_active": true, "kinetic_energy": "H 95%", "motion": "turns H₂O groups"}, {"frequency_cm-1": 1626, "symmetry": "B3u (∥ a)", "relative_intensity": 0, "raman_active": false, "kinetic_energy": "H 93%", "motion": "bends H₂O groups"}, {"frequency_cm-1": 1628, "symmetry": "B1g", "relative_intensity": null, "raman_active": true, "kinetic_energy": "H 93%", "motion": "bends H₂O groups"}, {"frequency_cm-1": 1629, "symmetry": "Ag", "relative_intensity": null, "raman_active": true, "kinetic_energy": "H 93%", "motion": "bends H₂O groups"}, {"frequency_cm-1": 1630, "symmetry": "B2u (∥ b)", "relative_intensity": 0, "raman_active": false, "kinetic_energy": "H 93%", "motion": "bends H₂O groups"}, {"frequency_cm-1": 1632, "symmetry": "B3g", "relative_intensity": null, "raman_active": true, "kinetic_energy": "H 93%", "motion": "bends H₂O groups"}, {"frequency_cm-1": 1634, "symmetry": "B2g", "relative_intensity": null, "raman_active": true, "kinetic_energy": "H 93%", "motion": "bends H₂O groups"}, {"frequency_cm-1": 1636, "symmetry": "B1u (∥ c)", "relative_intensity": 10, "raman_active": false, "kinetic_energy": "H 93%", "motion": "bends H₂O groups"}, {"frequency_cm-1": 1653, "symmetry": "Au", "relative_intensity": null, "raman_active": false, "kinetic_energy": "H 93%", "motion": "bends H₂O groups"}, {"frequency_cm-1": 3405, "symmetry": "B1g", "relative_intensity": null, "raman_active": true, "kinetic_energy": "H 96%", "motion": "stretches O–H symmetrically"}, {"frequency_cm-1": 3421, "symmetry": "B1u (∥ c)", "relative_intensity": 10, "raman_active": false, "kinetic_energy": "H 96%", "motion": "stretches O–H symmetrically"}, {"frequency_cm-1": 3429, "symmetry": "B3g", "relative_intensity": null, "raman_active": true, "kinetic_energy": "H 96%", "motion": "stretches O–H symmetrically"}, {"frequency_cm-1": 3461, "symmetry": "B2g", "relative_intensity": null, "raman_active": true, "kinetic_energy": "H 96%", "motion": "stretches O–H symmetrically"}, {"frequency_cm-1": 3462, "symmetry": "Au", "relative_intensity": null, "raman_active": false, "kinetic_energy": "H 96%", "motion": "stretches O–H symmetrically"}, {"frequency_cm-1": 3467, "symmetry": "Ag", "relative_intensity": null, "raman_active": true, "kinetic_energy": "H 96%", "motion": "stretches O–H symmetrically"}, {"frequency_cm-1": 3472, "symmetry": "B3u (∥ a)", "relative_intensity": 50, "raman_active": false, "kinetic_energy": "H 96%", "motion": "stretches O–H symmetrically"}, {"frequency_cm-1": 3483, "symmetry": "B2u (∥ b)", "relative_intensity": 3, "raman_active": false, "kinetic_energy": "H 93%", "motion": "stretches O–H"}, {"frequency_cm-1": 3486, "symmetry": "B1g", "relative_intensity": null, "raman_active": true, "kinetic_energy": "H 92%", "motion": "stretches O–H antisymmetrically"}, {"frequency_cm-1": 3487, "symmetry": "Ag", "relative_intensity": null, "raman_active": true, "kinetic_energy": "H 92%", "motion": "stretches O–H antisymmetrically"}, {"frequency_cm-1": 3487, "symmetry": "B3u (∥ a)", "relative_intensity": 100, "raman_active": false, "kinetic_energy": "H 92%", "motion": "stretches O–H antisymmetrically"}, {"frequency_cm-1": 3493, "symmetry": "B2u (∥ b)", "relative_intensity": 7, "raman_active": false, "kinetic_energy": "H 95%", "motion": "stretches O–H"}, {"frequency_cm-1": 3512, "symmetry": "B3g", "relative_intensity": null, "raman_active": true, "kinetic_energy": "H 92%", "motion": "stretches O–H antisymmetrically"}, {"frequency_cm-1": 3516, "symmetry": "B1u (∥ c)", "relative_intensity": 86, "raman_active": false, "kinetic_energy": "H 93%", "motion": "stretches O–H antisymmetrically"}, {"frequency_cm-1": 3531, "symmetry": "B2g", "relative_intensity": null, "raman_active": true, "kinetic_energy": "H 92%", "motion": "stretches O–H antisymmetrically"}, {"frequency_cm-1": 3542, "symmetry": "Au", "relative_intensity": null, "raman_active": false, "kinetic_energy": "H 93%", "motion": "stretches O–H antisymmetrically"}]}, "structure": {"cell": {"a": 8.923, "b": 6.907, "c": 11.308}, "sites": [["Rb", "4d", 0.25, 0, 0.1517], ["Fe", "4c", 0, 0.4693, 0.25], ["O", "8f", 0.0717, 0.3146, 0.8691], ["H", "8f", 0.0227, 0.3041, 0.9462], ["H", "8f", 0.1791, 0.299, 0.8835], ["Cl", "4e", 0.25, 0.5, 0.1486], ["Cl", "8f", 0.0869, 0.2129, 0.3904]], "relaxed_in": "r²SCAN+U (U = 2.5 eV on Fe)", "starting_structure": "a measured one, of the deuterated compound, from the Crystallography Open Database"}, "ground_state": {"method": "r²SCAN+U", "program": "dft", "energy_above_hull_meV_per_atom": 0, "magnetic_order": "antiferromagnetic"}, "notes_on_the_results": {"notes": ["The field's k-mesh was a little too coarse. So HSE06's response is corrected by half of the change that PBEsol+U shows from that mesh to a converged one, since HSE06's electronic permittivity changed by about that share in our tests. Uncorrected, the mean electronic permittivity is 2.65. In our tests HSE06's electronic permittivity was 5% below the measured one in MnO, and 7 to 25% below PBEsol+U's in four oxides.", "The second strongest line, at 3516 cm⁻¹, is 86% as strong as the strongest, so a small error could make them change places.", "The Born charges, as means over directions and each element's atoms, are 1.27 for Rb, 2.17 for Fe, −1.14 for O, 0.59 for H and −1.18 for Cl. A line's dipole needn't follow from the mean Born charges, since their principal values run from −1.47 to −0.70 for O, from 0.26 to 1.17 for H and from −1.63 to −0.75 for Cl."]}, "run_times": {"this_property": ["r²SCAN+U finite-difference Γ-point phonons with their ground state (44 atoms, 18 k-points, spin-polarised): 85 min on 16 vCPUs (AMD EPYC).", "r²SCAN+U single point with Berry-phase polarisation, 34 runs (44 atoms, 24 k-points, spin-polarised): 25 s to 1.7 min each on 16 vCPUs (AMD EPYC), summing to 45 min.", "HSE06 single point (44 atoms, 4 k-points, spin-polarised): 4.3 min on 16 vCPUs (AMD EPYC).", "HSE06 DFPT permittivity and Born charges with their ground state (44 atoms, 4 k-points, spin-polarised): 56 min on 32 vCPUs (AMD EPYC).", "PBEsol+U single point, 2 runs (44 atoms, 18 k-points, spin-polarised): 49 to 50 s each on 4 vCPUs (AMD EPYC).", "PBEsol+U single point (44 atoms, 72 k-points, spin-polarised): 38 s on 16 vCPUs (AMD EPYC).", "PBEsol+U search for the lowest filling of the orbitals (44 atoms, 4 k-points, spin-polarised, light settings): 71 s on 4 vCPUs (AMD EPYC).", "PBEsol+U single point with band energies, 2 runs (44 atoms, 72 k-points, spin-polarised): 51 s (bands at 16 k-points) and 76 s (bands at 40 k-points) on 16 vCPUs (AMD EPYC).", "PBEsol+U DFPT permittivity and Born charges with their ground state, 2 runs (44 atoms, spin-polarised): 2.8 min (4 k-points) and 9.2 min (18 k-points, 4×4×4 k-mesh for the field's response in a reduced basis) on 16 vCPUs (AMD EPYC).", "Together these used 70 vCPU-hours."]}}